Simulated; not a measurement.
{"title": "Cl• breaking the Si–Si back bond of (*Si)₂SiF₂, on Si(100)-(2×1), with one F on each dimer atom (after 1 F₂)", "sort": "a radical's attack on a back bond", "process": "chemical etching, by neutral molecules or atoms in a vacuum, with no ions, light or solvent", "equation": "(*Si)₂SiF₂ + Cl(g) → (*Si)SiClF₂ + *Si•", "notation": "A star marks an atom that is bound to the rest of the solid, a dot a dangling bond, and (g) one molecule or atom in the gas.", "surface": "Si(100)-(2×1), with one F on each dimer atom. The surface had already been through (*Si)₂(*SiF)SiF + F₂(g) → (*Si)₂SiF₂ + *SiF₂. Each earlier step gave the lowest such product that a search found, whatever its barrier.", "molecules": ["Cl, chlorine atom"], "series": [{"series": "A radical breaks one of a surface atom's bonds (the surface: Si(100)-(2×1), with one F on each dimer atom; the site: 1; the bond: to *Si (a back bond); the atom's end groups: F₂; the atom's bonds to the solid: 2; the atom that the radical attacks: the reacting one; the earlier steps: 1 × F₂)", "what_changes": "the etchant", "here": "Cl"}, {"series": "A radical breaks one of a surface atom's bonds (the etchant: Cl; the atom's end groups: F₂; the atom's bonds to the solid: 2; the atom that the radical attacks: the reacting one; the earlier steps: 1 × F₂; the kind of bond: one to the solid)", "what_changes": "the surface and its site", "here": "Si(100)-(2×1), with one F on each dimer atom; site 1; (*Si)₂SiF₂; bond to *Si (a back bond)"}, {"series": "A radical breaks one of a surface atom's bonds (the etchant: Cl; the surface: Si(100)-(2×1), with one F on each dimer atom; the site: 1; the atom's end groups at first: F; the atom that the radical attacks: the reacting one; the kind of bond: one to the solid; the earlier steps' gas: F₂)", "what_changes": "the number of earlier steps on that atom", "here": "1, (*Si)₂SiF₂, bond to *Si (a back bond)"}], "method": {"slab": "The slab was cut from the bulk crystal, with 7 atomic layers and an H-capped back. The lowest 2 layers and their H are held. For this record DFT relaxed all but the 32 held atoms of the slab's 82 (Si₅₆H₁₆F₁₀), in a periodic cell of 10.87 by 10.87 Å at 90° (1.18 nm²) that is 25 Å high.", "dft": "Plane-wave PAW DFT, with a cutoff of 570 eV (around which the plane waves fade out), a 2×2 mesh of k-points shifted from Γ by 0.5 and 0.5 of a step, Gaussian smearing of 0.01 eV and a dipole correction. Each gas is one molecule in a box, at the same cutoff. Structures were converged on r²SCAN+rVV10's own forces, to 0.03 eV/Å unless a doubt says otherwise, by our optimiser, in which a learned potential only chooses the next point. Each energy is then a single point with a search for lower electronic states, magnetic ones included. The values in HSE06-D3(BJ), rev-vdW-DF2 and RPBE are such single points on r²SCAN+rVV10's structures, and not those methods' own minima or saddles. RPBE has no dispersion term, so can put a state that dispersion binds, as it does a large adsorbed molecule, far too high.", "search": "Paths were searched with the potential PET-MAD (PET-MAD-S 1.6, learned from r²SCAN without spin), with D3(BJ) added. From 2 choices of reacting atoms it relaxed 98 poses with the bonds half made, tried to climb from 4 of them to saddles, and drove the bonds from 10 other starts, and found 12 paths, repeats included. The lowest paths, if any, were then tried in DFT. A lower path, or another reaction altogether, may exist. Any barrier between the gas and the path's start wasn't searched for in DFT. Beside those counts, a second search from 24 new starts, with another learned potential, offered DFT two further paths. Paths that begin after some other reaction were refused. The lowest product was also sought by a second search, from new starts. Products with no other broken bond were also sought from every side of the bond. The searches for paths gave DFT none of this step. In a further try DFT led the etchant to the bond along 5 open lines, which PET-MAD had helped to choose. On a line, one of the etchant's atoms was held near points 0.2 Å apart while the rest relaxed roughly, and was then let go. Saddles were sought freely from the humps of any line that ended as asked. Of 5 starts, 5 gave the step's new bonds with no other change, and none took the etchant to another atom or bond. The path that is given came from that try.", "clusters": "A value “on a cluster” is the slab's in HSE06-D3(BJ), plus the named method's less HSE06-D3(BJ)'s on H12ClF2Si6, which is cut from each structure around the reacting atoms, with H on its 12 cut bonds. A gas is its own cluster. Those runs are the DFT code's, all-electron and scalar-relativistic, with the functionals in x2c-TZVPPall with added diffuse functions, and with no counterpoise correction. CCSD(T) is on restricted Hartree–Fock orbitals, with a frozen core and frozen natural orbitals, in x2c-TZVPPall, and MP2 adds the step to x2c-QZVPPall with diffuse functions, without extrapolating. Whatever the cluster leaves out, such as most of a molecule's binding by dispersion, stays the hybrid's. As a test of the cut, the change from r²SCAN+rVV10 to HSE06-D3(BJ) in the reaction energy differs by 0.04 eV between cluster and slab, or 2% of that value.", "zero_point_terms": "They are harmonic, from the vibrations of 11 atoms at and around the reacting bonds, with all the others held.", "warnings": "The optimiser's points go through the program's interface for dynamics, which can warn of a trajectory's energy whenever the search jumps to an unrelated structure. A real change of electronic state at a given structure shows against its single point, and is then listed as a doubt."}, "known_errors": ["For five abstractions of H from silanes and germane by H or Br atoms in the gas, whose measured activation energies are 0.03 to 0.22 eV, r²SCAN+rVV10 and HSE06-D3(BJ) gave no barrier, and CCSD(T) on r²SCAN+rVV10's paths was 67% too low, so all missed our mark. The highest step of one atom's removal didn't predict the measured activation energies of eight whole etches of Si and SiO₂, and missed our mark. Three of those, all by halogens or their atoms, had a stage for which no path to a stable product was found, and the other five were off by 0.8 eV on average (about 80%).", "In a random 44 steps with a whole barrier, a harder search from another seed moved that by a mean 0.04 eV (3%), and lowered no highest saddle by over 0.05 eV, but in two it found only a barrier 0.3 or 0.5 eV (5 or 48%) higher. Of eight with a partial or stray path, it lowered one by 1.05 eV (75% of those barriers' mean). Of 11 with no barrier, it gave a saddle in one. ", "Energies are electronic ones, extrapolated to no smearing, with no zero-point, thermal or entropy terms and no spin–orbit coupling. They hold for this slab and coverage, and the slab's size wasn't varied for this case.", "A surface that earlier steps prepared may not be in its lowest form. "], "doubts": ["Semilocal DFT spreads an unpaired electron too widely, which usually lowers a radical's barriers, and can remove them.", "Spin–orbit coupling is left out. It lowers a free halogen atom more than a bound one, so energies from the gas are too low, slightly for Cl and most for I.", "Some of these results are doubtful; see the notes after them."], "reacting_bonds": {"mechanism_searched": "The radical binds to the reacting Si atom, and the bond parts. An attack on the bond's other atom is another step.", "site_and_mechanism": "directly", "bonds_to_form": ["Si49–Cl83"], "bonds_to_break": ["Si49–Si48"]}, "outcome": "No barrier was found along this path. DFT followed it to the reacted state. It starts 0.19 eV below the reactants apart, with the gas's nearest atom 3.3 Å from one of the surface's. The etchant was led in along one line, and was let go 2.6 Å from the atom at which it was aimed. From any point to a later one the energy rose by no more than 0.01 eV. A free etchant may well be drawn to another atom first.", "values": [{"quantity": "barrier from the path's start to its end", "definition": "No saddle was found, in r²SCAN+rVV10. The other methods didn't test that.", "eV": {"r²SCAN+rVV10": 0.0}}, {"quantity": "reaction energy", "definition": "The energy of the path's end less that of the reactants apart. It's negative where the step releases energy. The product is the minimum in which this path ends, and may not be the lowest.", "eV": {"r²SCAN+rVV10": -2.13, "CCSD(T) on a cluster": -1.92, "HSE06-D3(BJ)": -2.03, "rev-vdW-DF2": -2.04, "RPBE": -1.56, "ωB97M-V on a cluster": -2.05}, "agreement": "The slab's 3 methods with dispersion agree on the sign, and span 0.10 eV, or 5% of r²SCAN+rVV10's value. RPBE, without dispersion, has the same sign as r²SCAN+rVV10.", "zero_point_term_to_add_eV": {"r²SCAN+rVV10": 0.03}}], "notes": ["A separate search over sites and conformers found no product of this equation alone that lies more than 0.05 eV below this path's."], "states": {"about": "All of these are r²SCAN+rVV10's, unless a key names another method. An atom's number is its place in the cell, and a bonded neighbour is any atom within about 1.3 times the sum of the covalent radii, which at a saddle can be a mere contact. Energies count from the surface before the step, with any arriving gas far away. Bader's charges are left out where their basins were doubtful, and on a slab with covalent bonds between like atoms, where their signs can mislead. Löwdin's are on another scale, and are too positive by the electrons that their orbitals miss, as their mean shows. Atoms' moments are Hirshfeld's. A slab's gap and edges are those of the whole thin slab at its k-points, surface states and underside included, so they aren't the material's own. Those points omit Γ, so they can overstate even the slab's gap, and serve only to compare states. The dipole is the whole cell's, and is positive where its positive end is on top.", "in_order": [{"state": "the surface before the step", "is": "a minimum", "lengths_Å": {"Si49–Si48": 2.35}, "bonded_neighbours_Å": {"Si48": "Si49 2.35, Si36 2.35, Si56 2.36, Si33 2.37", "Si49": "F81 1.58, F73 1.60, Si48 2.35, Si41 2.35"}, "loewdin_charges_e": {"Si48": -0.11, "Si49": 1.25, "mean of all atoms": 0.04}, "gap_eV": {"r²SCAN+rVV10": 1.44, "HSE06-D3(BJ)": 1.9}, "band_edges_from_the_vacuum_eV": {"r²SCAN+rVV10": {"highest_filled": -6.73, "lowest_empty": -5.29}, "HSE06-D3(BJ)": {"highest_filled": -7.11, "lowest_empty": -5.21}}, "dipole_e_Å": -1.02}, {"state": "the arriving gas", "is": "an atom of Cl", "bonded_neighbours_Å": {"Cl83": "none"}, "loewdin_charges_e": {"Cl83": 0.01, "mean of all atoms": 0.01}, "moments_muB": {"molecule": 1.0, "Cl83": 1.0}}, {"state": "the path's start", "is": "no minimum, but the outer end of the line along which the etchant was led", "energy_eV": -0.19, "lengths_Å": {"Si49–Cl83": 4.06, "Si49–Si48": 2.34}}, {"state": "the path's end", "is": "a minimum", "energy_eV": -2.13, "lengths_Å": {"Si49–Cl83": 2.03, "Si49–Si48": 3.54}, "bonded_neighbours_Å": {"Si48": "Si36 2.31, Si56 2.32, Si33 2.34", "Si49": "F81 1.57, F73 1.60, Cl83 2.03, Si41 2.35", "Cl83": "Si49 2.03"}, "loewdin_charges_e": {"Si48": -0.01, "Si49": 1.43, "Cl83": -0.17, "mean of all atoms": 0.05}, "moments_muB": {"cell": 1.0, "Si48": 0.5}, "gap_eV": {"r²SCAN+rVV10": 0.81, "HSE06-D3(BJ)": 1.17}, "dipole_e_Å": -0.95}]}, "structures": {"about": "Positions in Å of the reacting groups and the atoms that hold them, with the vacuum along +z. The minima and saddles are r²SCAN+rVV10's. The slab is periodic in its plane, so two bonded atoms may be printed a cell apart.", "the path's start": "Si33 -0.03 5.43 12.43; Si36 2.75 2.74 12.29; Si41 4.14 6.79 13.74; Si48 1.36 4.01 13.69; Si49 2.57 5.56 14.96; Si56 0.48 2.21 14.95; F73 1.45 6.61 15.42; F81 3.14 4.93 16.29; Cl83 2.82 7.89 18.28", "the path's end": "Si33 0.00 5.44 12.41; Si36 2.75 2.71 12.25; Si41 4.13 6.83 13.83; Si48 1.36 3.96 13.61; Si49 2.79 6.41 15.71; Si56 0.51 2.25 14.94; F73 1.24 6.21 15.39; F81 3.18 5.21 16.64; Cl83 2.85 8.13 16.79"}, "notes_on_the_results": {"doubts": ["A lower electronic state turned up at the path's end, and was relaxed there. The path itself was followed in a higher one."]}, "run_times": ["search for the lowest product with the learned potential PET-MAD and D3(BJ), 2 runs (82 to 83 atoms): 168 to 282 s each on 16 vCPUs (AMD EPYC).", "r²SCAN+rVV10 relaxation, with the learned potential PET-MAD choosing the steps, 16 runs (80 to 83 atoms): 31 to 2,946 s each on 16 vCPUs (AMD EPYC, Intel Xeon).", "r²SCAN+rVV10 single point, with a search for lower electronic states, 21 runs (80 to 83 atoms): 46 to 479 s each on 16 vCPUs (AMD EPYC, AMD EPYC 9755, Intel Xeon).", "r²SCAN+rVV10 relaxation of a molecule in the DFT code, with the learned potential PET-MAD choosing the steps, 2 runs (1 to 2 atoms): 16 to 77 s each on 8 vCPUs (AMD EPYC).", "r²SCAN+rVV10 single point of a molecule in the DFT code, with a search for lower electronic states, 2 runs (1 to 2 atoms): 18 to 131 s each on 8 vCPUs (AMD EPYC).", "relaxations with the learned potential PET-MAD and D3(BJ) (82 atoms): 104 s on 8 vCPUs (Intel Xeon).", "search for the step's paths with the learned potential PET-MAD and D3(BJ), 2 runs (83 atoms): 826 to 965 s each on 16 vCPUs (AMD EPYC, Intel Xeon).", "starts for a second search with the learned potential PET-MAD and D3(BJ), 2 runs (83 atoms): 119 to 126 s each on 8 vCPUs (AMD EPYC).", "searches for saddles and their ends with a learned potential, and not DFT, 2 runs (83 atoms): 13 to 60 s each on one shared H100.", "single points on a second search's paths with the learned potential PET-MAD and D3(BJ), 2 runs (83 atoms): 43 to 58 s each on 4 vCPUs (Intel Xeon).", "r²SCAN+rVV10 search for saddles and their ends in the DFT code, with the learned potential PET-MAD choosing the steps, 2 runs (83 atoms): 7,254 to 8,211 s each on 16 vCPUs (AMD EPYC).", "rev-vdW-DF2 single point of a molecule in the DFT code, with a search for lower electronic states (1 atoms): 84 s on 8 vCPUs (AMD EPYC).", "RPBE single point of a molecule in the DFT code, with a search for lower electronic states (1 atoms): 26 s on 8 vCPUs (AMD EPYC).", "HSE06-D3(BJ) single point of a molecule in the DFT code, with a search for lower electronic states (1 atoms): 34 s on 8 vCPUs (AMD EPYC).", "rev-vdW-DF2 single point, with a search for lower electronic states, 3 runs (82 to 83 atoms): 32 to 244 s each on 16 vCPUs (AMD EPYC, Intel Xeon).", "RPBE single point, with a search for lower electronic states, 3 runs (82 to 83 atoms): 34 to 70 s each on 16 vCPUs (AMD EPYC).", "HSE06-D3(BJ) single point, with a search for lower electronic states (82 atoms): 24 s on one H200.", "HSE06-D3(BJ) single point, with a search for lower electronic states, 2 runs (83 atoms): 17 to 18 s each on one H100.", "r²SCAN+rVV10 force constants by finite differences in the DFT code, 8 runs (82 to 83 atoms): 539 to 2,069 s each on 16 vCPUs (AMD EPYC 9755, Intel Xeon 6975P-C, Intel Xeon Platinum 8488C).", "r²SCAN+rVV10 force constants by finite differences in the DFT code (1 atoms): 99 s on 8 vCPUs (AMD EPYC).", "rev-vdW-DF2 single points on 3 structures in the DFT code, with a search for lower electronic states (83 atoms): 456 s on 16 vCPUs (Intel Xeon).", "RPBE single points on 3 structures in the DFT code, with a search for lower electronic states (83 atoms): 445 s on 16 vCPUs (Intel Xeon).", "HSE06-D3(BJ) single points on 3 structures in the DFT code, with a search for lower electronic states (83 atoms): 60 s on one H100.", "search for open lines to the bond with the learned potential PET-MAD and D3(BJ) (83 atoms): 571 s on 16 vCPUs (AMD EPYC).", "r²SCAN+rVV10 search for a direct attack in the DFT code, with the learned potential PET-MAD choosing the steps, 5 runs (83 atoms): 1,524 to 3,102 s each on 16 vCPUs (AMD EPYC, Intel Xeon).", "first guesses at the step's saddles with the learned potential PET-MAD and D3(BJ) (83 atoms): 119 s on 16 vCPUs (AMD EPYC).", "relaxations with a learned potential, and not DFT (83 atoms): 29 s on one shared H100.", "checks of the proposed structures with the learned potential PET-MAD and D3(BJ) (83 atoms): 20 s on 8 vCPUs (Intel Xeon).", "search for an intact product with the learned potential PET-MAD and D3(BJ) (83 atoms): 353 s on 16 vCPUs (AMD EPYC).", "single points of a molecule or a capped cluster in HSE06-D3(BJ), ωB97M-V, r²SCAN+rVV10, in a triple-zeta basis, in the DFT code, 3 runs (1 to 21 atoms): 4 to 51 s each on 8 vCPUs (AMD EPYC, Intel Xeon).", "CCSD(T) of a molecule or a capped cluster in a triple-zeta basis, with MP2 in a quadruple-zeta one, in the DFT code (20 atoms): 354 s on 16 vCPUs (Intel Xeon).", "CCSD(T) of a molecule or a capped cluster in a triple-zeta basis, with MP2 in a quadruple-zeta one, in the DFT code (1 atoms): 3 s on 8 vCPUs (AMD EPYC).", "CCSD(T) of a molecule or a capped cluster in a triple-zeta basis, with MP2 in a quadruple-zeta one, in the DFT code (21 atoms): 521 s on 32 vCPUs (Intel Xeon)."]}